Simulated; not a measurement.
{"formula": "TaFeNiPt", "space_group": "Pmmm", "property": "orbital make-up of the electronic states", "method": {"name": "r²SCAN, with Löwdin's projections of the states", "program": "our DFT code", "known_error": "In our tests on 61 crystals, our DFT code and VASP agreed within 0.05 eV on a centre and 1 point on a share nine times in ten, but another choice of orbitals often changes a share by 10 to 60% of itself, and typically moves a centre by 0.1 eV, or by 0.3 for an early metal's d and 0.7 for a metal's p."}, "notes": ["Our DFT code projects the states on free atoms' orbitals, made orthogonal by Löwdin's method, and our own script averages over energy, so counts and shares are approximate.", "A shell's centre is the mean energy of the middle 80% of its filled states, over all its element's atoms, and its marks are the means around their 10% and 90% points. Its count includes its share of the bonds, so a formally empty shell has one too.", "Energies are from the Fermi level, and states are counted down to −12 eV, or −17 for Ta 5d. A shell may have gaps between its marks, so its centre is a mean and needn't be a level. Weight in a distant band can pull a mark far out, and the centre too.", "Densities of states are of both spins, and are converged to about 5%, except beside narrow peaks and in dips. Those at the Fermi level are averaged over about 0.1 eV, so beside a steep edge they take in its tail.", "The rest of the states lies in shells that aren't named, such as most elements' outer s, or in no orbital, as between the atoms. Most metals' empty p shells aren't projected on, so their neighbours' counts and shares take in part of that weight.", "These states are calculated without spin–orbit coupling, which would split Pt 5d and Ta 5d.", "The remaining notes are on the crystal's structure and ground state.", "r²SCAN puts the magnetic metals Cr, Fe and Co too low in energy beside many of their compounds, so one that has been made can seem unstable, most of all where that element is among its competing phases.", "r²SCAN can give a metal moments that are too large, or that the real one lacks, and can choose the wrong order."], "structure": {"cell": {"a": 3.637, "b": 3.826, "c": 3.898}, "sites": [["Ta", "1a", 0, 0, 0], ["Fe", "1f", 0.5, 0.5, 0], ["Ni", "1d", 0.5, 0, 0.5], ["Pt", "1g", 0, 0.5, 0.5]], "relaxed_in": "r²SCAN", "starting_structure": "a calculated one from the Alexandria database"}, "values": {"filled_shells": {"Ta 5d": {"electrons_per_atom": 4.0, "centre_eV": -3.43, "lower_mark_eV": -6.2, "upper_mark_eV": -0.7}, "Fe 3d": {"electrons_per_atom": 6.8, "centre_eV": -2.62, "lower_mark_eV": -5.0, "upper_mark_eV": -0.7}, "Ni 3d": {"electrons_per_atom": 8.8, "centre_eV": -2.31, "lower_mark_eV": -4.3, "upper_mark_eV": -1.2}, "Pt 5d": {"electrons_per_atom": 8.9, "centre_eV": -4.65, "lower_mark_eV": -6.2, "upper_mark_eV": -2.0}}, "states_at_the_fermi_level_per_eV_per_atom": 0.71, "mean_states_per_eV_per_atom_in_ranges_from_the_fermi_level": {"−1.5 to 0 eV": 0.84, "−0.3 to 0 eV": 0.65, "0 to 0.3 eV": 0.67, "0 to 1.5 eV": 0.82}, "shares_at_the_fermi_level_percent": {"Fe 3d": 36, "Ta 5d": 26, "Ni 3d": 17, "Pt 5d": 10, "the rest": 11}, "states_at_the_fermi_level_per_eV_per_atom_of_its_element": {"Ta 5d": 0.74, "Fe 3d": 1.02, "Ni 3d": 0.49, "Pt 5d": 0.28}}, "ground_state": {"method": "r²SCAN", "program": "our DFT code", "energy_above_hull_meV_per_atom": 96, "magnetic_order": "antiferromagnetic"}, "notes_on_the_results": {"notes": ["Within 1.5 eV of the Fermi level the density of states, per eV and atom and averaged over about 0.1 eV, is highest (1.42) at the lower end of that range. Within 1.5 eV of the Fermi level it is lowest (0.36) at −0.40 eV."]}, "run_times": {"this_property": ["Our DFT code, r²SCAN single point with density of states (8 atoms, 450 k-points, 2,754-point k-mesh for the density of states, spin-polarised): 50 s on 16 vCPUs (AMD EPYC)."]}}